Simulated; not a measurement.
{"material": "amorphous Ca₀.₅Si₀.₅O₁.₂₉N₀.₁₄ on 4H-SiC", "family": "amorphous insulators on GaN and silicon carbide", "design": {"channel": "4H-SiC", "host": "Si", "guest": "Ca", "share": 0.5, "nitrogen": 0.1}, "what": "one cell of amorphous Ca₀.₅Si₀.₅O₁.₂₉N₀.₁₄", "formula": "Ca24N6O63Si24", "method": "Quenched from the melt with the learned potential PET-MAD, which also gave the vibrations, and relaxed with its cell in r²SCAN (our DFT code). The gap with vibrations is from one snapshot, so its difference from the gap at rest is noisy. A gap is at Γ. It passes over one filled level for every 20 anions, and up to as many empty ones that are spread over fewer than ten atoms. The optical permittivity is from r²SCAN in VASP.", "check_against_measurements": {"summary": "Barriers for holes were compared with 18 photoemission values from three groups, mostly of simple oxides on GaN. A change of insulator within one group's values was 0.63 eV off, against 1.03 eV for predicting no change, but among the metal oxides alone it was hardly better than predicting no change. Barriers for electrons failed the same check (1.6 eV off, no better than no change), and oxynitrides, the interface's own dipole and the other properties are unchecked.", "properties": {"barrier for holes": {"bar": "missed, with an error in a change of 0.63 eV, where 0.5 was allowed and predicting no change gives 1.03", "least_change_taken_as_resolved": "0.65 eV"}}, "failed": {"barrier for electrons": "an error in a change of 1.63 eV, against a bar of 0.50 and 1.60 for predicting no change"}}, "known_limit": "Against 12 measured cases on GaN and SiC, ten of this method's conduction edges were within about 0.8 eV, as often high as low. MgO's was about 3 eV too low, and that of an oxide of Al and Ti 1.5 eV too high. So a change in the barrier for electrons between insulators was no better than predicting none.", "caveats": ["By our own rule, a cell is partly crystallised if its cations' strongest Bragg peak is over half a perfect crystal's. Glassy ones have 0.15 to 0.4 of it, and some lie between.", "The hybrid's gaps of these glasses can miss those of real films by about 2 eV either way. Silica's is 9.9 eV against a measured 8.9 (Afanas'ev and Stesmans, 2000), and MgO's barriers on GaN are 2.3 eV for holes and 0.1 for electrons, against a measured 1.2 and 2.8 (Supardan and colleagues, 2019)."], "quench_ps": 13.8, "partly_crystallised": false, "density_g_cm3": 2.75, "optical_permittivity_zz": 2.706, "gap_ev": {"r2scan": 3.901, "hse06": 4.821, "dielectric_dependent_pbe0": 6.592, "dielectric_dependent_pbe0_with_vibrations": 6.152}, "cations": {"Ca": {"anions_around": 6.042, "median_bond_angstrom": 2.403}, "Si": {"anions_around": 4.0, "median_bond_angstrom": 1.638}}, "largest_force_left_ev_angstrom": 0.043, "structure_from_learned_potential": {"lattice_angstrom": [[11.834, 0.0, 0.0], [0.0, 11.834, 0.0], [0.0, 0.0, 11.834]], "sites_fractional": [["O", 0.5163, 0.5184, 0.3738], ["O", 0.2711, 0.4644, 0.8708], ["O", 0.6749, 0.4982, 0.6098], ["O", 0.8955, 0.8136, 0.9528], ["Ca", 0.382, 0.5717, 0.7417], ["O", 0.3751, 0.6782, 0.5576], ["O", 0.0499, 0.3744, 0.0285], ["Ca", 0.0043, 0.6809, 0.64], ["Si", 0.5744, 0.1404, 0.5601], ["Ca", 0.4443, 0.7288, 0.9589], ["O", 0.3245, 0.9855, 0.7232], ["Ca", 0.0759, 0.4689, 0.8653], ["Si", 0.2841, 0.9226, 0.3767], ["O", 0.4368, 0.538, 0.0088], ["Ca", 0.9714, 0.2197, 0.9344], ["O", 0.6411, 0.709, 0.0248], ["Ca", 0.0949, 0.4925, 0.4208], ["Si", 0.7441, 0.1734, 0.1471], ["Ca", 0.974, 0.9615, 0.7976], ["Ca", 0.6987, 0.776, 0.8229], ["O", 0.5249, 0.7007, 0.7844], ["O", 0.9743, 0.994, 0.3887], ["O", 0.6433, 0.15, 0.9077], ["O", 0.7831, 0.1336, 0.2702], ["Si", 0.9456, 0.967, 0.5258], ["Si", 0.9439, 0.3621, 0.6628], ["O", 0.9515, 0.6206, 0.3351], ["N", 0.7242, 0.6159, 0.3703], ["O", 0.8035, 0.6254, 0.1546], ["O", 0.4193, 0.7957, 0.1454], ["O", 0.2194, 0.7549, 0.0133], ["Ca", 0.2711, 0.9129, 0.1091], ["O", 0.72, 0.4966, 0.9939], ["Si", 0.1936, 0.7812, 0.8843], ["Si", 0.0374, 0.2633, 0.3086], ["O", 0.8499, 0.0881, 0.8643], ["Si", 0.3019, 0.9952, 0.859], ["Si", 0.3244, 0.1936, 0.0185], ["N", 0.1753, 0.9658, 0.295], ["O", 0.7696, 0.0546, 0.0705], ["O", 0.0177, 0.1477, 0.2278], ["O", 0.6039, 0.1126, 0.431], ["O", 0.6172, 0.8533, 0.5922], ["O", 0.1816, 0.9254, 0.8798], ["O", 0.4504, 0.1077, 0.6022], ["Ca", 0.7686, 0.8459, 0.0891], ["Si", 0.9442, 0.7007, 0.897], ["O", 0.9401, 0.3401, 0.3607], ["O", 0.1465, 0.6575, 0.5163], ["O", 0.9692, 0.5889, 0.9681], ["N", 0.2216, 0.1559, 0.6031], ["Si", 0.0787, 0.0647, 0.3268], ["Si", 0.7177, 0.9412, 0.6211], ["Ca", 0.7708, 0.5001, 0.8015], ["Si", 0.3414, 0.4464, 0.9852], ["O", 0.8376, 0.3109, 0.5895], ["Si", 0.2257, 0.2354, 0.4778], ["O", 0.5147, 0.7552, 0.339], ["O", 0.2897, 0.738, 0.7991], ["O", 0.256, 0.447, 0.0973], ["O", 0.0685, 0.7381, 0.831], ["Ca", 0.5779, 0.6701, 0.4982], ["Ca", 0.4146, 0.6078, 0.2298], ["O", 0.7984, 0.9023, 0.7204], ["Ca", 0.7353, 0.9653, 0.3362], ["O", 0.6761, 0.932, 0.9293], ["O", 0.2626, 0.7865, 0.3852], ["O", 0.3959, 0.929, 0.9319], ["N", 0.9127, 0.3638, 0.803], ["O", 0.5957, 0.9271, 0.2029], ["O", 0.0838, 0.1331, 0.8049], ["O", 0.8403, 0.8066, 0.2754], ["Si", 0.6402, 0.5107, 0.3171], ["O", 0.9712, 0.4898, 0.606], ["Ca", 0.8882, 0.4535, 0.0908], ["Ca", 0.5369, 0.026, 0.0355], ["Ca", 0.0423, 0.7934, 0.3662], ["Si", 0.4914, 0.8507, 0.2491], ["N", 0.9989, 0.0522, 0.6191], ["O", 0.8032, 0.9708, 0.513], ["Ca", 0.7711, 0.2392, 0.4204], ["Si", 0.0867, 0.1525, 0.6694], ["O", 0.1166, 0.3575, 0.2409], ["Ca", 0.611, 0.326, 0.9856], ["O", 0.628, 0.3682, 0.7843], ["Ca", 0.4722, 0.143, 0.2875], ["O", 0.7009, 0.3919, 0.3387], ["O", 0.3963, 0.3118, 0.9925], ["O", 0.3039, 0.1261, 0.9002], ["Ca", 0.8224, 0.4779, 0.4778], ["Si", 0.8288, 0.6695, 0.2907], ["O", 0.2864, 0.5688, 0.3738], ["Ca", 0.3886, 0.4145, 0.4627], ["O", 0.3488, 0.2208, 0.4139], ["N", 0.1164, 0.1834, 0.3996], ["Si", 0.323, 0.0604, 0.6055], ["O", 0.3101, 0.9631, 0.5067], ["O", 0.8665, 0.6671, 0.7866], ["Si", 0.2734, 0.6704, 0.4654], ["O", 0.807, 0.2752, 0.0794], ["Si", 0.5896, 0.3994, 0.655], ["O", 0.6625, 0.0705, 0.6439], ["O", 0.3798, 0.1085, 0.1084], ["O", 0.6052, 0.5371, 0.1808], ["Ca", 0.7547, 0.219, 0.7443], ["O", 0.2027, 0.2311, 0.0697], ["Si", 0.1558, 0.3541, 0.1099], ["Ca", 0.4341, 0.8229, 0.6784], ["O", 0.4606, 0.4362, 0.6375], ["O", 0.2099, 0.3692, 0.4942], ["O", 0.6062, 0.1925, 0.1421], ["Si", 0.6845, 0.5944, 0.0816], ["O", 0.9787, 0.8347, 0.5384], ["O", 0.4011, 0.9485, 0.3041], ["O", 0.6047, 0.274, 0.5839], ["O", 0.0542, 0.2837, 0.6397], ["Si", 0.738, 0.0543, 0.9323]]}, "structure_after_r2scan": {"lattice_angstrom": [[11.845, -0.27, -0.196], [-0.27, 11.855, 0.14], [-0.196, 0.14, 11.74]], "sites_fractional": [["O", 0.515, 0.513, 0.3794], ["O", 0.2577, 0.4538, 0.8647], ["O", 0.6768, 0.51, 0.6227], ["O", 0.9064, 0.8141, 0.9464], ["Ca", 0.3832, 0.5747, 0.7524], ["O", 0.3713, 0.6782, 0.5629], ["O", 0.053, 0.3877, 0.0414], ["Ca", 0.0086, 0.6802, 0.6393], ["Si", 0.5722, 0.1558, 0.5591], ["Ca", 0.457, 0.7343, 0.956], ["O", 0.3221, 0.982, 0.7229], ["Ca", 0.0718, 0.4835, 0.8733], ["Si", 0.2859, 0.9257, 0.3757], ["O", 0.4438, 0.5374, 0.9663], ["Ca", 0.9813, 0.2226, 0.9387], ["O", 0.6521, 0.6971, 0.0118], ["Ca", 0.0883, 0.489, 0.426], ["Si", 0.7472, 0.1684, 0.1461], ["Ca", 0.9676, 0.9654, 0.8033], ["Ca", 0.6977, 0.7772, 0.8098], ["O", 0.5219, 0.7131, 0.7775], ["O", 0.973, 0.9869, 0.3832], ["O", 0.6402, 0.141, 0.9063], ["O", 0.7918, 0.1361, 0.2717], ["Si", 0.9436, 0.9603, 0.5226], ["Si", 0.9484, 0.3601, 0.6608], ["O", 0.9436, 0.6152, 0.3475], ["N", 0.7167, 0.6305, 0.3749], ["O", 0.8007, 0.6173, 0.1624], ["O", 0.4201, 0.7933, 0.147], ["O", 0.2086, 0.7473, 0.0238], ["Ca", 0.2702, 0.9056, 0.1112], ["O", 0.7145, 0.4785, 0.0129], ["Si", 0.1925, 0.7723, 0.8912], ["Si", 0.0477, 0.2587, 0.2935], ["O", 0.849, 0.0899, 0.8727], ["Si", 0.2998, 0.9896, 0.8587], ["Si", 0.3213, 0.1929, 0.0084], ["N", 0.176, 0.9685, 0.2947], ["O", 0.7629, 0.0472, 0.076], ["O", 0.0259, 0.1419, 0.2149], ["O", 0.5953, 0.1433, 0.4275], ["O", 0.6118, 0.8631, 0.5876], ["O", 0.1793, 0.9154, 0.8791], ["O", 0.4525, 0.1109, 0.6073], ["Ca", 0.7763, 0.8352, 0.0796], ["Si", 0.9391, 0.6979, 0.8922], ["O", 0.9505, 0.343, 0.3188], ["O", 0.1433, 0.6618, 0.5131], ["O", 0.9385, 0.5809, 0.9635], ["N", 0.2221, 0.1562, 0.6067], ["Si", 0.0786, 0.0614, 0.3234], ["Si", 0.7149, 0.953, 0.6141], ["Ca", 0.7859, 0.4971, 0.8283], ["Si", 0.3458, 0.4421, 0.97], ["O", 0.836, 0.3177, 0.5833], ["Si", 0.2213, 0.235, 0.4788], ["O", 0.5002, 0.7518, 0.3506], ["O", 0.2905, 0.7349, 0.8114], ["O", 0.277, 0.4466, 0.0924], ["O", 0.0702, 0.7162, 0.835], ["Ca", 0.575, 0.6719, 0.5098], ["Ca", 0.406, 0.608, 0.2388], ["O", 0.7936, 0.9162, 0.7188], ["Ca", 0.7593, 0.9586, 0.3209], ["O", 0.6744, 0.9238, 0.9294], ["O", 0.2629, 0.789, 0.3842], ["O", 0.393, 0.9289, 0.9384], ["N", 0.9207, 0.3614, 0.8013], ["O", 0.6, 0.9192, 0.212], ["O", 0.0805, 0.1323, 0.8069], ["O", 0.8535, 0.8033, 0.2669], ["Si", 0.6358, 0.5204, 0.3197], ["O", 0.9817, 0.4883, 0.604], ["Ca", 0.8865, 0.44, 0.125], ["Ca", 0.5371, 0.0225, 0.0446], ["Ca", 0.0437, 0.7908, 0.3668], ["Si", 0.4899, 0.8483, 0.2563], ["N", 0.0065, 0.0388, 0.6188], ["O", 0.8019, 0.975, 0.5063], ["Ca", 0.775, 0.2503, 0.41], ["Si", 0.0867, 0.1482, 0.6697], ["O", 0.1498, 0.3428, 0.2402], ["Ca", 0.6075, 0.3152, 0.9828], ["O", 0.6376, 0.3696, 0.7942], ["Ca", 0.4638, 0.1541, 0.2869], ["O", 0.7086, 0.4092, 0.3346], ["O", 0.3991, 0.3105, 0.9815], ["O", 0.3004, 0.1213, 0.893], ["Ca", 0.8129, 0.4959, 0.4945], ["Si", 0.8273, 0.6689, 0.2947], ["O", 0.2808, 0.5702, 0.3785], ["Ca", 0.3851, 0.4177, 0.4762], ["O", 0.3434, 0.2247, 0.4176], ["N", 0.109, 0.1802, 0.4002], ["Si", 0.3227, 0.0637, 0.6067], ["O", 0.312, 0.9675, 0.5061], ["O", 0.8618, 0.6731, 0.776], ["Si", 0.2706, 0.6724, 0.4663], ["O", 0.8128, 0.2673, 0.0737], ["Si", 0.5914, 0.4076, 0.6672], ["O", 0.6674, 0.0824, 0.6329], ["O", 0.3757, 0.1119, 0.1047], ["O", 0.5918, 0.5479, 0.1831], ["Ca", 0.7558, 0.224, 0.7481], ["O", 0.2005, 0.2379, 0.0474], ["Si", 0.1688, 0.3567, 0.1058], ["Ca", 0.4304, 0.8306, 0.6704], ["O", 0.4634, 0.4444, 0.6517], ["O", 0.2064, 0.3673, 0.4955], ["O", 0.61, 0.1872, 0.1433], ["Si", 0.6826, 0.5853, 0.0837], ["O", 0.9643, 0.8263, 0.5323], ["O", 0.4025, 0.9491, 0.3016], ["O", 0.5996, 0.2872, 0.5941], ["O", 0.0463, 0.2742, 0.6321], ["Si", 0.7348, 0.0492, 0.9338]]}, "run_times": ["r²SCAN and HSE06 on the channel's crystal in our DFT code (8 atoms): 8 s on 16 vCPUs (Intel Xeon).", "melt, quench and vibrations of the glass with PET-MAD, 6 runs (117 atoms): 1,883 to 2,246 s each on 4 vCPUs (AMD EPYC).", "r²SCAN relaxation of the glass in our DFT code, 6 runs (117 atoms): 267 to 986 s each on 16 vCPUs (Intel Xeon).", "levels of the glass in our DFT code, once with HSE06 and twice with dielectric-dependent PBE0, 6 runs (117 atoms): 389 to 621 s each on 16 vCPUs (Intel Xeon).", "melt and quench of the insulator on the channel with PET-MAD, 10 runs (291 atoms): 505 to 1,709 s each on 16 vCPUs (AMD EPYC, Intel Xeon).", "r²SCAN relaxation of the stack in our DFT code, 10 runs (387 atoms): 194 to 575 s each on 16 vCPUs (Intel Xeon)."]}